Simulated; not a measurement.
{"formula": "RbCd(CO3)F", "space_group": "P-6c2", "property": "phonon spectrum", "method": {"name": "harmonic phonons by finite displacements in r²SCAN", "program": "The DFT code for the forces and phonopy 4.13 for the interpolation, with our own scripts for the force constants and sums", "known_error": "In our tests of r²SCAN on insulators without moments, the highest optical frequency at Γ, without any longitudinal shift, was typically 1.3% from the measured one (91 crystals) and the entropy at 298 K 1.2% (62), with nine in ten within about 6 and 4%, but one soft polar mode was 30% too low."}, "notes": ["The force constants are from frozen waves at 4 distinct wavevectors, on a superlattice that is at least 10 Å across.", "The LO–TO splitting is from Born charges and ε∞ found by perturbation theory with r²SCAN.", "The optical frequencies at Γ are without the shift of the longitudinal modes.", "The sums over the modes are given whether or not the crystal survives to each temperature, and leave out anharmonicity and thermal expansion.", "An instability between the calculated wavevectors could be missed, as could a weak one to a uniform strain.", "The Debye temperature is that of a Debye spectrum with the same mean frequency, and can lie far from the usual one, which rests on the sound waves.", "The dispersion's lines are in the reciprocal axes of the conventional cell, and run from Γ up to the wave that doubles the primitive cell. A point with * is interpolated, which is least sure for the lowest branches, and can make a real mode imaginary. At ζ = 0 the longitudinal modes have their shift for that direction.", "The remaining notes are on the crystal's structure and ground state.", "The gap in r²SCAN is typically 20 to 30% too narrow, by our tests."], "values": {"has_imaginary_modes": false, "highest_frequency_cm-1": 1522, "optical_frequencies_at_gamma_cm-1": [65, 65, 68, 68, 96, 96, 106, 113, 113, 121, 137, 137, 139, 164, 176, 176, 191, 191, 212, 224, 224, 225, 225, 247, 281, 338, 388, 728, 728, 728, 728, 838, 845, 1087, 1087, 1433, 1433, 1437, 1437], "highest_longitudinal_frequency_at_gamma_cm-1": 1522, "frequencies_at_zone_boundary_cm-1": {"A": [34, 34, 34, 34, 79, 79, 88, 88, 88, 88, 125, 125, 125, 125, 129, 129, 185, 185, 185, 185, 209, 209, 224, 224, 224, 224, 266, 266, 392, 392, 728, 728, 728, 728, 844, 844, 1087, 1087, 1435, 1435, 1435, 1435], "L": [49, 49, 70, 70, 74, 74, 82, 82, 100, 100, 121, 121, 124, 124, 135, 135, 172, 172, 186, 186, 207, 207, 228, 228, 249, 249, 293, 293, 349, 349, 724, 724, 728, 728, 841, 841, 1087, 1087, 1449, 1449, 1488, 1488], "M": [50, 53, 62, 65, 66, 74, 81, 85, 91, 97, 108, 111, 120, 137, 150, 154, 172, 174, 180, 184, 196, 208, 226, 236, 245, 259, 292, 295, 339, 353, 724, 724, 727, 728, 838, 843, 1087, 1087, 1447, 1452, 1468, 1510]}, "dispersion_cm-1": {"(ζ, 0, 0)": {"ζ = 0": [0, 0, 0, 65, 65, 68, 68, 96, 99, 106, 113, 113, 121, 137, 139, 157, 164, 176, 176, 191, 191, 212, 224, 224, 225, 247, 281, 286, 338, 388, 728, 728, 728, 730, 838, 845, 1087, 1087, 1433, 1433, 1436, 1522], "ζ = 1/4*": [34, 39, 64, 66, 70, 71, 75, 91, 93, 101, 109, 112, 125, 137, 146, 159, 166, 173, 178, 189, 194, 200, 218, 231, 235, 258, 283, 297, 339, 369, 726, 726, 727, 730, 838, 844, 1086, 1087, 1441, 1442, 1454, 1516], "ζ = 1/2": [50, 53, 62, 65, 66, 74, 81, 85, 91, 97, 108, 111, 120, 137, 150, 154, 172, 174, 180, 184, 196, 208, 226, 236, 245, 259, 292, 295, 339, 353, 724, 724, 727, 728, 838, 843, 1087, 1087, 1447, 1452, 1468, 1510]}, "(ζ, ζ, 0)": {"ζ = 0": [0, 0, 0, 65, 65, 68, 68, 96, 99, 106, 113, 113, 121, 137, 139, 157, 164, 176, 176, 191, 191, 212, 224, 224, 225, 247, 281, 286, 338, 388, 728, 728, 728, 730, 838, 845, 1087, 1087, 1433, 1433, 1436, 1522], "ζ = 1/3*": [14, 59, 65, 70, 74, 75, 79, 87, 88, 100, 106, 116, 117, 148, 151, 153, 160, 174, 175, 186, 192, 202, 226, 236, 259, 261, 292, 297, 340, 350, 723, 724, 726, 728, 839, 843, 1086, 1088, 1459, 1461, 1475, 1484], "ζ = 1/2": [50, 53, 62, 65, 66, 74, 81, 85, 91, 97, 108, 111, 120, 137, 150, 154, 172, 174, 180, 184, 196, 208, 226, 236, 245, 259, 292, 295, 339, 353, 724, 724, 727, 728, 838, 843, 1087, 1087, 1447, 1452, 1468, 1510]}, "(0, 0, ζ)": {"ζ = 0": [0, 0, 0, 65, 65, 68, 68, 96, 96, 107, 113, 113, 121, 137, 137, 139, 176, 176, 191, 191, 212, 212, 224, 224, 225, 225, 247, 281, 388, 394, 728, 728, 728, 728, 842, 845, 1087, 1087, 1433, 1433, 1436, 1436], "ζ = 1/4*": [17, 17, 42, 51, 51, 79, 79, 93, 93, 107, 114, 117, 117, 133, 133, 139, 179, 179, 190, 190, 209, 211, 224, 224, 225, 225, 254, 277, 390, 394, 728, 728, 728, 728, 843, 845, 1087, 1087, 1434, 1434, 1436, 1436], "ζ = 1/2": [34, 34, 34, 34, 79, 79, 88, 88, 88, 88, 125, 125, 125, 125, 129, 129, 185, 185, 185, 185, 209, 209, 224, 224, 224, 224, 266, 266, 392, 392, 728, 728, 728, 728, 844, 844, 1087, 1087, 1435, 1435, 1435, 1435]}}, "density_of_states": {"bin_width_cm-1": 100, "percent_of_modes": [22, 27, 17, 5, 0, 0, 0, 10, 5, 0, 5, 0, 0, 0, 9, 1]}, "mean_frequency_cm-1": 416, "mean_frequency_by_element_cm-1": {"Rb": 90, "Cd": 123, "C": 1002, "O": 499, "F": 200}, "debye_temperature_of_the_mean_frequency_K": 798, "widest_gap_cm-1": 345, "branch_groups": [{"branches": 28, "range_cm-1": [0, 298], "kinetic_energy_percent": {"O": 38, "Rb": 21, "Cd": 21, "F": 15}}, {"branches": 2, "range_cm-1": [338, 394], "kinetic_energy_percent": {"F": 84}}, {"branches": 4, "range_cm-1": [723, 730], "kinetic_energy_percent": {"O": 93}}, {"branches": 2, "range_cm-1": [838, 845], "kinetic_energy_percent": {"C": 79, "O": 21}}, {"branches": 2, "range_cm-1": [1086, 1088], "kinetic_energy_percent": {"O": 100}}, {"branches": 4, "range_cm-1": [1433, 1522], "kinetic_energy_percent": {"C": 73, "O": 27}}], "zero_point_energy_meV_per_atom": 77.3, "vibrational_free_energy_meV_per_atom": {"50 K": 77, "100 K": 73, "200 K": 58, "298 K": 35, "600 K": -71, "1000 K": -263}, "vibrational_entropy_J_per_K_mol_atoms": {"50 K": 3.4, "100 K": 9.6, "200 K": 19.3, "298 K": 26.1, "600 K": 40.2, "1000 K": 51.9}, "isochoric_heat_capacity_J_per_K_mol_atoms": {"50 K": 6.1, "100 K": 11.6, "200 K": 16.1, "298 K": 18.3, "600 K": 21.9, "1000 K": 23.6}, "isochoric_specific_heat_at_298_K_J_per_g_K": 0.463, "mean_on_site_force_constant_N_per_m": {"Rb": 46, "Cd": 146, "C": 888, "O": 390, "F": 57}, "rms_displacement_along_one_axis_at_298_K_Å": {"Rb": 0.127, "Cd": 0.11, "C": 0.099, "O": 0.127, "F": 0.156}, "rms_displacement_along_one_axis_at_0_K_Å": {"Rb": 0.05, "Cd": 0.042, "C": 0.054, "O": 0.066, "F": 0.077}, "rms_displacement_by_axis_at_298_K_Å": {"Rb": {"c": 0.11, "perpendicular to c": 0.135}, "Cd": {"c": 0.094, "perpendicular to c": 0.117}, "C": {"c": 0.105, "perpendicular to c": 0.096}, "O": {"c": 0.151, "perpendicular to c": 0.113}, "F": {"c": 0.099, "perpendicular to c": 0.177}}}, "measured": ["Measured on RbCdCO3F (P-6m2): highest zone-centre phonon 1442 cm⁻¹ (powder, FTIR absorption in KBr)."], "structure": {"cell": {"a": 5.215, "c": 9.093}, "sites": [["Rb", "2a", 0, 0, 0], ["Cd", "2d", "1/3", "2/3", 0.25], ["C", "2f", "2/3", "1/3", 0.25], ["O", "6k", 0.3952, 0.1231, 0.25], ["F", "2c", "1/3", "2/3", 0]], "relaxed_in": "r²SCAN", "starting_structure": "a measured one from the Crystallography Open Database"}, "ground_state": {"method": "r²SCAN", "program": "dft", "energy_above_hull_meV_per_atom": 0, "magnetic_order": "none"}, "notes_on_the_results": {"notes": ["The zone's boundary is listed only where a wave doubles the cell. The softest mode there has 40% of its kinetic energy on Cd, 33% on Rb and 17% on O, and moves the atoms mostly perpendicular to c."]}, "run_times": {"this_property": ["r²SCAN single point (14 atoms, 144 k-points): 26 s on 4 vCPUs (AMD EPYC).", "r²SCAN single point, 39 runs: from 10 s (14 atoms, 144 k-points) to 34 s (28 atoms, 72 k-points) on 16 vCPUs (AMD EPYC), summing to 15 min.", "r²SCAN DFPT permittivity and Born charges with their ground state (14 atoms, 75 k-points, further k-points of its own for the field's response): 12 s on 16 vCPUs (AMD EPYC).", "phonopy, phonon spectrum and thermal properties from given force constants (14 atoms): 3 s on 4 vCPUs (AMD EPYC).", "phonopy, phonon density of states from given force constants (14 atoms): 2 s on 4 vCPUs (AMD EPYC).", "phonopy, phonon dispersion from given force constants (14 atoms): 2 s on 4 vCPUs (AMD EPYC).", "Together these used 4.0 vCPU-hours."]}}